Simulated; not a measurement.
{"formula": "Sc3Au", "space_group": "Immm", "property": "Mössbauer parameters", "of": {"nucleus": "197Au"}, "method": {"name": "r²SCAN", "program": "dft", "known_error": "Those of linear gold(I) were 11 to 38% too small, and those of square-planar gold(III) up to 1.9 mm/s off, most of all where the measured one is near zero."}, "notes": ["Spin–orbit coupling is left out, which can move the gradients at and beside Au. In our tests it moved some heavy elements' by next to nothing, and Bi's in Bi₂Se₃ by over half.", "Where the asymmetry is near 1, the signs and Vzz's axis say little.", "The line was fitted to shifts from −1.47 to +2.45 mm/s, so one outside that range may be further off."], "structure": {"cell": {"a": 3.516, "b": 4.823, "c": 10.243}, "sites": [["Sc", "2a", 0, 0, 0], ["Sc", "4j", 0.5, 0, 0.2836], ["Au", "2c", 0.5, 0.5, 0]], "relaxed_in": "r²SCAN", "starting_structure": "a calculated one from the Alexandria database"}, "values": {"sites": {"Au": {"isomer_shift_mm_per_s": null, "quadrupole_splitting_mm_per_s": -1.87, "Vzz_1e21_V_per_m2": -15.7, "asymmetry": 0.88, "Vzz_axis": "along b"}}}, "ground_state": {"method": "r²SCAN", "program": "dft", "energy_above_hull_meV_per_atom": 91, "magnetic_order": null}, "notes_on_the_results": {"notes": ["The parameters are for atoms at rest. Velocities are for the γ ray of 77.3 keV. The splitting has the sign of eQVzz, for the ground level's tabulated quadrupole moment Q of +547 mb (Stone, IAEA, INDC(NDS)-0833, 2021).", "At Au the isomer shift comes out as +6.30 mm/s.", "By Löwdin's projections in the DFT code, Au's d orbitals hold 9.55 electrons, and dxy + dx²−y² − (dxz + dyz)/2 − dz² is 0.00, with z along the axis of Vzz. These counts move charge from anions to cations, so they compare only between sites with like neighbours, and to about 0.03 electron. A positive imbalance makes Vzz more positive, but uneven p orbitals, which aren't counted, often outweigh it.", "The isomer shift is against a source in Pt, from the density at the nucleus by a straight line that is fitted to the measured shifts of 12 sites. It misses those by nearly a fifth of their range, so the shift isn't given as a value.", "The remaining notes are on the crystal's structure and ground state.", "Another structure of this formula, one from Alexandria in space group Pnma, lies 61 meV per atom below the crystal."]}, "run_times": {"this_property": ["r²SCAN single point with electric field gradients (4 atoms, 11,979 k-points): 3.8 min on 4 vCPUs (Intel Xeon).", "r²SCAN single point with electric field gradients on a coarser k-mesh as a check (4 atoms, 4,608 k-points): 45 s on 4 vCPUs (Intel Xeon).", "r²SCAN single point (4 atoms, 2,560 k-points): 28 s on 4 vCPUs (Intel Xeon).", "Together these used 20 vCPU-minutes."]}}